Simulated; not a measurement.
{"material": "amorphous SiO₂/largely crystalline HfO₂ with an oxide layer of 75% Tm and 25% Po", "family": "dipole layers between amorphous silica and largely crystalline hafnia", "design": {"dopant": "Po", "codopant": "Tm", "share": 75}, "added_cations_1e14_per_cm2": {"Po": 1.81, "Tm": 5.44}, "method": "Learned potentials made this structure. NEP89 quenched the two films, and PET-MAD relaxed them, and then, with every mass set to 25 u, melted the middle of the stack at 5000 K, held it at 3200 K for 4.5 ps, cooled it to 1400 K in 9 ps and then to 100 K, and relaxed it. r²SCAN in our DFT code at 500 eV (PAW, Γ point, dipole correction) then relaxed it for up to 12 steps, towards 0.12 eV/Å. Atoms tagged 0 stayed where the potentials put them, and those tagged 2 moved as one body. The undoped stacks' and crystalline oxides' values were calculated beforehand in our DFT code, with the same PAW files. A threshold shift is the vacuum step of a blank, which is the same stack with a layer of HfO₂, less this stack's. The learned potential is poor for open 4f shells, so it melted Lu in place of Tm, and only the DFT relaxation tells the two apart. There Tm is trivalent, with its 4f electrons held in the core, so their levels are left out of the gap.", "check_against_measurements": "This method missed its check: for six elements, differences between mean shifts were 0.32 V off, where 0.25 was allowed and predicting no change gives 0.44. That supports a large change's direction, and not its size. The other quantities are unchecked. No measured shift was compared for Po. No measured shift was compared for Tm.", "limits": "There is no silicon channel, gate metal or fixed charge, and the layer was put at the interface by hand. The potentials have no explicit long-range electrostatics. PET-MAD's energies favour large dipoles more than r²SCAN's do, so it probably exaggerates differences between layers. The slab's free faces can set its gap. The melt's height is fixed by an assumed volume for each oxide, which the added thickness mostly repeats.", "note": "This is one small glass. Its step scatters from glass to glass by 0.6 to 1.2 V, depending on the layer, so only the mean of many is a prediction. A state's shares are as our DFT code divides it among the atoms, and another division would give other shares.", "caution": "Some of these results are doubtful; see the notes after them.", "zero_of_the_shifts": "The blank only adds HfO₂ to HfO₂, which should shift nothing, yet its vacuum step lies 0.26 ± 0.05 V from that of the stack with no layer, for an unknown cause. So the zero of these shifts is unsure by about that much, and those from the blank were mostly more negative than the measured ones.", "threshold_shift_of_all_cells_V": {"mean": -0.529, "standard_error": 0.073, "cells": 125, "mean_from_the_stack_with_no_layer": -0.262}, "r2SCAN": {"vacuum_step_hafnia_less_silica_eV": -1.242, "slab_gap_eV": 3.327, "highest_filled_state_shares": {"O": 0.95, "Si": 0.01, "Hf": 0.03, "Tm": 0.01, "Po": 0.0}, "lowest_empty_state_shares": {"O": 0.45, "Si": 0.0, "Hf": 0.04, "Tm": 0.01, "Po": 0.49}, "threshold_shift_V": -0.587, "largest_force_left_eV_per_angstrom": 0.072, "dopants": {"Po": {"effective_coordination_number": 3.4, "oxygen_bond_angstrom": 2.054, "share_of_its_oxygens_on_Si": 0.25, "share_of_its_oxygens_on_Hf": 0.75}, "Tm": {"effective_coordination_number": 5.04, "oxygen_bond_angstrom": 2.205, "share_of_its_oxygens_on_Si": 0.57, "share_of_its_oxygens_on_Hf": 0.48}}, "Si_O_Si_bridges": 40, "oxygens_on_one_Si": 16, "O_O_bonds": 0}, "structure_from_the_learned_potentials": {"cell_angstrom": [10.5, 10.5, 29.0], "elements": "O O Si O O Si O O O O Si Si O Si O O Si Si Si O Si O O O Si Si O O O O Si Si O O O O Si O O O O O Si O Si Si O Si O O O O Si O O O O O O O O Si O Si Si Si O O Si O O O O O Hf O O O O O O Hf Hf Hf Hf O Hf Hf O O O O O O O Hf O Hf O O O O O O Hf O Hf Hf O O Hf O Hf O O O O O Hf Hf Hf O O Hf O O O Hf O O O Hf Hf O O Hf O O O O Hf Hf O O O O Tm O Po Tm Po O O O O O Tm O O O O Tm Tm Tm O", "tags": "100111001101111001110010100101000110100000010100001100010110011111110101211221212111122111112222212112211222112221221111111122221112212212112222111111111111111111111", "positions_angstrom": [[1.245, 5.614, 11.44], [4.109, 6.675, 7.242], [1.584, 4.051, 7.765], [7.801, 4.764, 14.311], [5.408, 7.876, 10.951], [2.39, 4.691, 10.796], [2.352, 7.379, 5.489], [8.678, 5.124, 7.382], [3.119, 1.039, 12.846], [8.756, 3.617, 9.453], [1.629, 8.667, 6.209], [6.638, 7.241, 11.821], [6.594, 7.732, 13.322], [1.485, 8.78, 9.395], [3.865, 9.648, 14.782], [1.655, 8.47, 7.836], [7.398, 9.168, 8.298], [4.015, 8.672, 10.826], [5.174, 10.477, 17.412], [3.713, 4.575, 17.814], [3.836, 0.393, 6.067], [2.869, 3.189, 7.297], [1.691, 6.604, 15.504], [0.127, 3.354, 7.601], [0.351, 5.893, 15.014], [7.943, 5.652, 6.018], [7.91, 9.407, 5.198], [0.018, 8.494, 10.068], [6.96, 10.434, 7.378], [4.399, 9.954, 9.916], [5.672, 6.67, 7.662], [6.789, 10.482, 5.757], [5.194, 10.15, 5.517], [1.859, 10.362, 9.367], [3.483, 9.012, 12.307], [5.534, 3.272, 6.424], [9.052, 8.768, 10.771], [0.074, 8.82, 5.722], [6.182, 8.06, 8.358], [6.534, 6.389, 6.331], [7.602, 4.289, 5.146], [2.514, 9.981, 5.815], [3.943, 3.288, 6.068], [3.216, 1.743, 10.204], [9.007, 8.393, 5.924], [2.382, 1.919, 11.634], [3.984, 0.674, 7.673], [2.973, 6.073, 6.236], [8.116, 2.613, 7.049], [3.692, 1.853, 5.313], [8.478, 3.643, 11.94], [1.781, 4.234, 9.359], [9.042, 3.619, 7.897], [3.614, 4.779, 5.414], [7.008, 1.477, 5.113], [3.959, 5.164, 10.467], [8.846, 6.849, 5.371], [2.651, 3.493, 11.89], [6.364, 5.657, 11.443], [8.65, 8.45, 7.522], [5.913, 5.393, 8.63], [3.37, 0.486, 9.199], [1.44, 9.834, 13.972], [7.759, 3.008, 10.563], [3.0, 10.016, 13.464], [5.535, 4.958, 10.178], [8.248, 7.387, 11.26], [6.194, 3.462, 10.33], [7.038, 2.917, 5.883], [8.0, 9.471, 9.754], [1.665, 5.462, 6.987], [0.804, 1.628, 11.684], [0.45, 5.982, 23.881], [1.051, 1.051, 18.553], [2.842, 4.393, 19.56], [8.09, 7.723, 21.872], [5.37, 0.728, 22.067], [3.496, 7.488, 18.143], [8.135, 2.472, 23.826], [6.685, 2.702, 19.911], [0.445, 2.482, 23.886], [2.938, 0.543, 19.519], [2.395, 7.703, 19.78], [10.456, 5.967, 18.462], [4.701, 5.292, 16.285], [0.443, 9.485, 23.887], [6.843, 4.223, 23.454], [8.167, 7.78, 19.835], [9.38, 9.459, 20.237], [0.484, 9.797, 16.406], [1.034, 7.767, 18.123], [9.154, 7.775, 18.15], [8.091, 4.221, 21.868], [8.135, 9.468, 23.832], [5.37, 4.228, 22.064], [1.592, 7.733, 23.458], [0.12, 0.73, 22.07], [10.456, 9.546, 18.491], [2.84, 7.739, 21.871], [7.406, 2.831, 16.545], [0.341, 4.533, 14.139], [8.09, 0.72, 21.874], [5.37, 7.731, 22.066], [9.242, 2.464, 20.216], [8.052, 4.618, 16.328], [0.118, 7.733, 22.071], [4.254, 2.479, 22.353], [6.841, 7.724, 23.457], [3.997, 9.324, 20.2], [5.952, 0.508, 16.08], [1.59, 0.733, 23.461], [8.14, 5.967, 23.827], [9.506, 2.477, 22.355], [9.938, 2.142, 16.421], [5.694, 2.476, 23.881], [2.886, 9.484, 23.831], [9.933, 5.635, 16.378], [6.513, 5.629, 16.951], [7.632, 4.368, 19.883], [7.948, 1.049, 15.815], [10.167, 2.486, 18.455], [4.451, 7.077, 15.544], [6.813, 9.223, 19.834], [7.409, 0.788, 19.742], [2.841, 4.231, 21.868], [2.891, 5.983, 23.822], [2.888, 2.486, 23.829], [9.508, 5.977, 22.355], [7.894, 1.455, 10.776], [1.504, 9.546, 19.832], [3.987, 6.075, 20.255], [9.504, 9.48, 22.358], [6.839, 0.723, 23.458], [5.649, 0.745, 18.737], [5.697, 5.977, 23.878], [4.258, 5.98, 22.349], [9.319, 5.976, 20.214], [0.12, 4.228, 22.07], [0.99, 3.99, 18.528], [1.433, 5.951, 19.889], [1.595, 4.23, 23.456], [4.253, 9.48, 22.356], [5.693, 9.476, 23.884], [2.841, 0.737, 21.874], [5.567, 8.884, 17.315], [9.275, 9.644, 12.125], [9.682, 8.99, 14.17], [8.697, 0.615, 18.148], [6.459, 3.548, 13.434], [5.883, 8.742, 15.094], [0.966, 1.05, 15.47], [3.41, 2.463, 20.021], [2.706, 7.97, 10.13], [8.872, 4.348, 18.272], [5.082, 3.922, 14.906], [7.977, 9.521, 15.257], [2.744, 8.219, 16.308], [6.774, 6.234, 19.673], [10.006, 6.898, 13.966], [7.468, 1.82, 13.95], [3.514, 0.054, 17.569], [9.333, 1.36, 12.289], [5.285, 7.767, 19.195], [9.953, 5.308, 12.427], [9.776, 0.761, 14.381]]}, "structure_after_r2SCAN": {"cell_angstrom": [10.5, 10.5, 29.0], "elements": "O O Si O O Si O O O O Si Si O Si O O Si Si Si O Si O O O Si Si O O O O Si Si O O O O Si O O O O O Si O Si Si O Si O O O O Si O O O O O O O O Si O Si Si Si O O Si O O O O O Hf O O O O O O Hf Hf Hf Hf O Hf Hf O O O O O O O Hf O Hf O O O O O O Hf O Hf Hf O O Hf O Hf O O O O O Hf Hf Hf O O Hf O O O Hf O O O Hf Hf O O Hf O O O O Hf Hf O O O O Tm O Po Tm Po O O O O O Tm O O O O Tm Tm Tm O", "tags": "100111001101111001110010100101000110100000010100001100010110011111110101211221212111122111112222212112211222112221221111111122221112212212112222111111111111111111111", "positions_angstrom": [[1.275, 5.747, 11.383], [4.109, 6.675, 7.242], [1.584, 4.051, 7.765], [8.066, 4.989, 14.172], [5.528, 8.006, 10.947], [2.416, 4.809, 10.763], [2.352, 7.379, 5.489], [8.678, 5.124, 7.382], [3.189, 1.179, 12.767], [8.743, 3.613, 9.439], [1.629, 8.667, 6.209], [6.738, 7.334, 11.808], [6.738, 7.827, 13.306], [1.559, 8.814, 9.392], [4.119, 9.928, 14.693], [1.655, 8.47, 7.836], [7.398, 9.168, 8.298], [4.116, 8.765, 10.814], [5.334, 10.738, 17.346], [3.939, 4.805, 17.753], [3.836, 0.393, 6.067], [2.869, 3.189, 7.297], [1.982, 6.756, 15.471], [0.127, 3.354, 7.601], [0.634, 6.073, 14.968], [7.943, 5.652, 6.018], [7.91, 9.407, 5.198], [0.089, 8.542, 10.061], [6.96, 10.434, 7.378], [4.474, 10.073, 9.938], [5.672, 6.67, 7.662], [6.789, 10.482, 5.757], [5.194, 10.15, 5.517], [1.919, 10.397, 9.374], [3.587, 9.107, 12.293], [5.534, 3.272, 6.424], [9.131, 8.839, 10.758], [0.074, 8.82, 5.722], [6.182, 8.06, 8.358], [6.534, 6.389, 6.331], [7.602, 4.289, 5.146], [2.514, 9.981, 5.815], [3.943, 3.288, 6.068], [3.243, 1.854, 10.138], [9.007, 8.393, 5.924], [2.43, 2.048, 11.569], [3.984, 0.674, 7.673], [2.973, 6.073, 6.236], [8.116, 2.613, 7.049], [3.692, 1.853, 5.313], [8.554, 3.721, 11.891], [1.807, 4.282, 9.349], [9.042, 3.619, 7.897], [3.614, 4.779, 5.414], [7.008, 1.477, 5.113], [3.988, 5.285, 10.461], [8.846, 6.849, 5.371], [2.689, 3.615, 11.852], [6.418, 5.759, 11.426], [8.65, 8.45, 7.522], [5.913, 5.393, 8.63], [3.411, 0.552, 9.201], [1.656, 9.911, 14.007], [7.761, 3.052, 10.571], [3.165, 10.172, 13.413], [5.558, 5.03, 10.197], [8.346, 7.451, 11.249], [6.201, 3.536, 10.401], [7.038, 2.917, 5.883], [8.045, 9.502, 9.74], [1.665, 5.462, 6.987], [0.857, 1.746, 11.626], [0.607, 6.227, 23.787], [1.251, 1.312, 18.496], [3.047, 4.636, 19.481], [8.247, 7.968, 21.778], [5.527, 0.973, 21.973], [3.691, 7.704, 18.038], [8.291, 2.716, 23.733], [6.868, 2.948, 19.786], [0.602, 2.727, 23.792], [3.136, 0.794, 19.435], [2.59, 7.945, 19.685], [10.671, 6.201, 18.392], [4.888, 5.582, 16.219], [0.6, 9.73, 23.794], [6.999, 4.468, 23.36], [8.367, 8.019, 19.74], [9.549, 9.724, 20.135], [0.662, 10.052, 16.365], [1.23, 8.012, 18.052], [9.355, 8.023, 18.055], [8.247, 4.466, 21.775], [8.291, 9.713, 23.739], [5.526, 4.473, 21.97], [1.749, 7.978, 23.364], [0.276, 0.975, 21.976], [10.666, 9.773, 18.423], [2.997, 7.984, 21.778], [7.656, 3.127, 16.381], [0.571, 4.704, 14.113], [8.247, 0.965, 21.78], [5.526, 7.976, 21.972], [9.417, 2.717, 20.123], [8.276, 4.916, 16.223], [0.274, 7.978, 21.978], [4.411, 2.723, 22.259], [6.998, 7.968, 23.363], [4.174, 9.548, 20.103], [6.179, 0.793, 16.067], [1.747, 0.978, 23.368], [8.296, 6.212, 23.733], [9.662, 2.722, 22.262], [10.211, 2.384, 16.349], [5.85, 2.721, 23.787], [3.042, 9.729, 23.738], [10.185, 5.866, 16.317], [6.728, 5.928, 16.819], [7.833, 4.601, 19.781], [8.173, 1.264, 15.832], [10.375, 2.747, 18.379], [4.665, 7.36, 15.451], [7.003, 9.454, 19.717], [7.57, 1.025, 19.661], [2.998, 4.476, 21.774], [3.048, 6.228, 23.728], [3.045, 2.731, 23.736], [9.664, 6.222, 22.261], [7.859, 1.503, 10.826], [1.696, 9.79, 19.752], [4.176, 6.333, 20.164], [9.66, 9.725, 22.265], [6.996, 0.968, 23.365], [5.752, 0.965, 18.717], [5.854, 6.221, 23.784], [4.414, 6.224, 22.256], [9.515, 6.219, 20.121], [0.276, 4.472, 21.976], [1.205, 4.226, 18.46], [1.632, 6.192, 19.807], [1.752, 4.475, 23.362], [4.41, 9.725, 22.263], [5.849, 9.721, 23.791], [2.997, 0.982, 21.781], [5.713, 9.148, 17.23], [9.394, 9.732, 12.098], [9.96, 9.182, 14.169], [8.823, 0.9, 18.025], [6.679, 3.714, 13.436], [6.112, 8.98, 15.029], [1.169, 1.264, 15.426], [3.603, 2.708, 19.956], [2.817, 8.045, 10.113], [9.08, 4.588, 18.165], [5.317, 4.218, 14.867], [8.206, 9.754, 15.197], [2.974, 8.48, 16.215], [6.984, 6.465, 19.571], [10.27, 7.082, 13.947], [7.693, 2.001, 13.924], [3.668, 0.308, 17.45], [9.388, 1.465, 12.274], [5.472, 7.994, 19.114], [10.005, 5.439, 12.459], [10.017, 0.96, 14.328]]}, "notes_on_the_results": {"known_limit": "Where our DFT code holds a lanthanide's 4f shell in the core, it uses pslibrary's PAW files with an added f projector. That projector was set by agreement with VASP, so a repeat in VASP isn't wholly independent. "}, "run_times": ["melt and quench of 2 cells with the learned potential PET-MAD, 64 runs (165 atoms): 2,279 to 7,648 s each on 4 vCPUs (AMD EPYC, Intel Xeon).", "r²SCAN relaxation in our DFT code, 127 runs (165 atoms): 363 to 1,879 s each on 16 vCPUs (AMD EPYC, Intel Xeon).", "HSE06 single point in our DFT code, 4 runs (165 atoms): 775 to 1,304 s each on 16 vCPUs (AMD EPYC, Intel Xeon)."]}